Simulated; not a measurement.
{"formula": "CuAlSe2", "space_group": "P-4m2", "property": "spin–orbit splittings at the band edges", "method": {"name": "r²SCAN with spin–orbit coupling", "program": "dft", "known_error": "In our tests on 11 semiconductors with no atom heavier than tellurium, r²SCAN's split-off energies were typically 5% under the measured ones (in Carrier and Wei, arXiv:cond-mat/0403409), while its gaps are usually too narrow, and its spin splittings have had only one test against measurement (Sakano et al., arXiv:1205.3005)."}, "notes": ["The bands, and so the gap, were made self-consistent with spin–orbit coupling, with no atom moved.", "The remaining notes are on the crystal's structure and ground state.", "r²SCAN+rVV10 puts Cu's and Ag's filled d levels too high, so such a compound's gap is typically 0.6 to 1.1 eV too narrow, and can close."], "structure": {"cell": {"a": 3.868, "c": 5.691}, "sites": [["Cu", "1a", 0, 0, 0], ["Al", "1b", 0.5, 0.5, 0], ["Se", "2g", 0, 0.5, 0.2667]], "relaxed_in": "r²SCAN+rVV10", "starting_structure": "a calculated one from the Alexandria database"}, "values": {"r²SCAN_gap_without_the_coupling_eV": 1.57, "r²SCAN_gap_with_the_coupling_eV": 1.51, "valence_top_at": "Γ", "conduction_bottom_at": "Γ", "valence_spin_splitting_meV": 0, "valence_spin_splitting_coefficient_α_eV_Å": "under 0.05", "conduction_spin_splitting_meV": 0, "conduction_spin_splitting_coefficient_α_eV_Å": 0.06}, "measured": ["Measured on CuAlSe2 (chalcopyrite, I-42d): band gap 2.65 eV (110 K, direct).", "Measured on CuAlSe2 (chalcopyrite, I-42d): band gap 2.7 eV (298 K).", "Measured on CuAlSe2 (chalcopyrite, I-42d): band gap 2.65 eV (110 K)."], "ground_state": {"method": "r²SCAN+rVV10", "program": "dft", "energy_above_hull_meV_per_atom": 100, "magnetic_order": "none"}, "notes_on_the_results": {"notes": ["Without the coupling, neither edge is a threefold level that lies clear of the other bands, so no split-off energy is given.", "Spins at the valence edge: the band's two branches lie within 1 meV of each other. Near Γ they have no splitting that is linear in k, or one with a coefficient under 0.05 eV Å.", "Spins at the conduction edge: the band's two branches lie within 1 meV of each other. Near Γ they part by 2αk, with a linear coefficient α of 0.06 eV Å across [0 0 1] and next to nothing along it. The spins turn the opposite way to k as k goes round the point, in Dresselhaus's pattern. Their component along any one axis makes up at most 50% of their squared length, with each direction of k weighted by its splitting squared. Rashba's pattern makes up 0% of the spins' squared length, with the same weights.", "The remaining notes are on the crystal's structure and ground state.", "The crystal lies 100 meV per atom above another structure of this formula, a measured one (COD 1542202) in space group I-42d."]}, "run_times": {"this_property": ["r²SCAN single point, 2 runs (4 atoms): 10 s (100 k-points) and 10 s (490 k-points) on 4 vCPUs (AMD EPYC).", "r²SCAN single point with band energies, 2 runs (4 atoms, 100 k-points): 4 s (bands at 3 k-points) and 6 s (bands at 88 k-points) on 4 vCPUs (AMD EPYC).", "r²SCAN+SOC single point with band energies (4 atoms, 100 k-points, with a search for the band edges over many further k-points): 18 s on 4 vCPUs (AMD EPYC).", "Together these used 3.2 vCPU-minutes."]}}